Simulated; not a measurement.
{"title": "A matched pair for the selective deposition of HfO₂: HfCl₄, with EtOH as the inhibitor, on oxidised Co and on SiO₂", "precursor": "HfCl₄ [hafnium tetrachloride]", "inhibitor": "EtOH [ethanol]", "co-reactant": "H₂O [water]", "series": ["Selective deposition: HfCl₄ [hafnium tetrachloride], after EtOH [ethanol], on two surfaces. The first is each member in turn, and the second is amorphous SiO₂ with 4.1 OH per nm²", "Selective deposition: HfCl₄ [hafnium tetrachloride], after each inhibitor, on two surfaces. The first is wurtzite CoO(0001) with 5.7 bridging OH per nm² (a model of cobalt's native oxide), and the second is amorphous SiO₂ with 4.1 OH per nm²"], "method": "Plane-wave PAW DFT, on periodic slabs. Learned potentials quenched any glass and proposed the poses and paths, and r²SCAN+rVV10 refined the lowest, so it gives the structures, bond lengths and charges. The other functionals' energies are single points on those structures, with hybrids only where the slab has a gap. A lower pose or path may exist, and only a few sorts of first reaction were searched. On a layer those were up to three sorts at what is left of the surface, and one attack on the inhibitor.", "known_errors": "Such calculations failed our test of whether they predict a measured selectivity. A kinetic rule, which we fixed beforehand, turned their energies into a call of growth on one surface, on the other, or with no selectivity. It was right for 22 of 50 published cases (44%), where always saying “no selectivity” is right for 25. Of the 25 selective cases it got 6 and had 3 backwards, and it called 9 of the other 25 selective. Where all the functionals agreed it was right for 19 of 38. On 24 further cases it got 11, as does that same guess. This tests the slabs, the energies and that rule together, and says nothing of any one energy's accuracy. The simpler comparisons of rates that are given here weren't tested themselves, and neither they nor the methods' agreement should be read as a forecast of whether or where a film grows. Each surface is one small, ideal patch, which is taken to stay as it is. A rate is that of the most reactive site that was found, however scarce, so a face with few such sites can seem as reactive as one with many. Steps, grain boundaries, dirt, later reactions, the precursor's decomposition in the gas and the growth of nuclei are left out, so a ratio of first steps' rates isn't a film's selectivity. This method's transition states missed our check against measurements: r²SCAN+rVV10 put 18 of 19, mostly of small molecules on silicon and metals, lower against the gas than experiments do, and was off by 0.38 eV on average (76% of their mean size, or 3.7 decades in a rate at 250 °C), and rev-vdW-DF2 by 0.30 eV (59%). A second check judged r²SCAN+rVV10's mean errors by pass marks that we fixed beforehand. Its measurements are mostly of small molecules, and its desorptions mostly of weakly bound ones, near 200 K. The 55 free-energy barriers to desorption from metals were 22% off, mostly too high, which passes, but is no better than guessing one value for all (rev-vdW-DF2 was 30% off, mostly too low, and misses). Without Au and Ag r²SCAN+rVV10's error is 32%, which would miss. The 31 on bare oxides and graphite were 18% off, which passes (rev-vdW-DF2 was 29% off, and misses). The 20 prefactors of desorption were 1.5 decades off, mostly too high, which only just passes, but is no better than guessing one value for all. The 16 free-energy barriers to a first reaction on metals were 26% off, mostly too low, which misses (rev-vdW-DF2 was 26% off, mostly too low, and misses). The 14 free-energy barriers to a layer's decomposition on metals were 51% off, mostly too high, which misses, and is no better than guessing one value for all (rev-vdW-DF2 was 50% off, and misses). The worst was four times too high, in a perfect layer that left its fragments no free site, and 3 more layers gave no value. The 10 chances that a precursor reacts at a collision were 4.2 decades off, too high in 8, which misses, and is no better than guessing one value for all (rev-vdW-DF2 was 4.0 decades off, too high in 8, and misses). About half of those references are our estimates from the dose that saturates a face, whereas the calculation is for its best site. The 12 chances that H₂ or CH₄ reacts at a collision with a metal were 1.6 decades off, too high in 12, which passes (rev-vdW-DF2 was 1.0 decades off, too high in 10, and passes). The 43 full layers' densities were 27% off, which misses. On metals the outcome was right for 42 of 43 molecules that react on heating, and 18 of 27 that leave whole, which misses. Another 5 of its slowest cases hadn't ended. No rate was checked for a precursor of Mo, Ru or Hf, on a native oxide, or for any precursor on a layer. On the cobalt oxide, rev-vdW-DF2 and optB88-vdW nearly close the slab's gap (to 0.1 and 0.2 eV, against 0.9 in r²SCAN+rVV10 and 2.6 in HSE06-D3(BJ)), so their values there deserve less trust. For two layers' loss by heat they put the products 0.4 to 1.1 eV (18 to 36%) below r²SCAN+rVV10's, where HSE06-D3(BJ) put them 0.3 eV above. The SiO₂ slab isn't in its lowest form. The values here count from the slab as it was prepared, unless they say otherwise.", "definitions": "Energies are electronic ones, in eV, with no zero-point term. A binding energy, a top and a reaction energy count from the surface and the molecule apart, and are negative where they lie lower. A reaction's top is its highest saddle, or what stands in for one, and its products may lie higher still. Its barrier is that top above the whole molecule's bound state, as it's given. No barrier was searched between that state and the gas or a path's start, so the desorption barrier is taken as the binding's size. A reaction's values are those of the site where its path was followed, and its product may lie lower at another. A table of the fastest reaction's rates takes each method's own fastest at each temperature. But on a layer each reaction's way in from the gas was followed too, and gives the top where it's the harder step. A layer's loss counts from the intact layer, with any co-reactant apart. It's that of one of the better-held molecules, so a weaker one may go sooner, and the last ones later. A method that has no value for it is given r²SCAN+rVV10's in the fates. Those and the uptakes are a freshly dosed layer's, before any co-reactant. A star marks what is bound to the surface, and ·H a molecule or ligand that has taken up a hydrogen.", "rates": {"about": "Rates are by transition-state theory, from each named method's energies on r²SCAN+rVV10's structures, with a value for each temperature. The spread is the range of the methods' logarithms. rev-vdW-DF2 and optB88-vdW are close kin, so their agreement shows little. Gases are ideal, with their translation, rigid rotation, symmetry number and spin. Calculated vibrations are r²SCAN+rVV10's harmonic ones, of the whole molecule and of the surface's light atoms that it engages. A small imaginary one counts as real, and any under 50 cm⁻¹ is raised to that. Vibrations from the clean face are r²SCAN+rVV10's harmonic ones for the same sort of state without the inhibitor, so they leave out any entropy that crowding takes. Estimated vibrations come from a rule of ours, which turns a gas's rigid motions into soft vibrations and is fitted to calculated ones, so their prefactors are only typical ones. On 919 calculated states, most of them outside that fit, it misses the free energy's thermal part by 12% on average (about 13-fold in a rate at 280 °C), and by far more with bulky ligands, so it's shifted to match a like calculated state where there is one. Every site is taken to cover 0.2 nm², to match the calculated one, to ignore its neighbours and to trap each molecule that strikes it while it's empty. Desorption follows from that by detailed balance. “At once” marks a constant over kT/h, about 10¹³ s⁻¹, where this theory fails and no spread is given. A reaction's rate is how fast an unreacted site is converted for good, if that were its only reaction. A product can fall back until its by-product leaves, or until a further step uses it up, which is assumed to take a second. Only the time that a site spends unreacted is counted, so a rate can exceed that step's. A reaction with no barrier, whose product lies below the bound molecule, is taken straight from the gas, with no wait as that molecule, so its rate is an upper limit. A layer's group that leaves as a molecule counts as lost only once it's in the gas. The rate includes the wait for a molecule, so it can't exceed the collisions, and methods that all reach that limit may still differ on the barrier. Tunnelling, other conformers and a weakly bound molecule's free gliding are left out, so the spread isn't the whole error. These are single steps on an ideal face, and not rates of growth.", "celsius": [150, 250, 350], "pressures_Pa": {"precursor": 10, "inhibitor": 100, "co-reactant": 100}}, "surfaces": {"oxidised Co": {"is": "wurtzite CoO(0001) with 5.7 bridging OH per nm² (a model of cobalt's native oxide)", "note": "A real native oxide is disordered, has the metal beneath it, and is closer to Co(OH)₂ and rock-salt CoO, whose Co has six bonds. Wurtzite stands in for those because a rock-salt slab had several orbital states within about 0.1 eV, between which repeated runs differed. No Hubbard U is applied to Co.", "slab's_band_edges_from_the_vacuum_eV": {"r²SCAN+rVV10": {"highest_filled": -4.19, "lowest_empty": -3.25}, "HSE06-D3(BJ)": {"highest_filled": -5.26, "lowest_empty": -2.65}}}, "SiO₂": {"is": "amorphous SiO₂ with 4.1 OH per nm²", "note": "This is one patch of 1.5 nm² of one glass, whose sites differ from each other and from other patches'. It has strained small rings, and hollows about 5 Å deep.", "slab's_band_edges_from_the_vacuum_eV": {"r²SCAN+rVV10": {"highest_filled": -8.15, "lowest_empty": -1.93}, "HSE06-D3(BJ)": {"highest_filled": -9.09, "lowest_empty": -1.75}}}}, "precursor_on_the_clean_surfaces": {"SiO₂": {"whole_molecule": {"held_by": "2 bonds between its Hf and the face's O and 2 hydrogen bonds between its Cl and the face's H", "shortest_distances_Å": {"its Hf to the face's O": 2.32, "its Cl to the face's H": 2.36}, "its_most_stretched_bond": "Hf–Cl, by 6%", "bader_charge_of_the_bound_molecule_e": -0.04, "binding_energy_eV": {"r²SCAN+rVV10": -1.32, "rev-vdW-DF2": -1.03, "optB88-vdW": -1.28, "HSE06-D3(BJ)": -1.36, "ωB97M-V": -1.44, "spread": "0.41 eV (31%)"}, "vibrations": "calculated", "desorption": {"log10_prefactor_per_second_at_250_C": 17.4, "log10_rate_constant_per_second": {"r²SCAN+rVV10": [3.0, 5.7, 7.6], "rev-vdW-DF2": [6.4, 8.5, 9.9], "optB88-vdW": [3.5, 6.2, 8.0], "HSE06-D3(BJ)": [2.5, 5.4, 7.3], "ωB97M-V": [1.6, 4.6, 6.7], "spread": [4.8, 3.9, 3.2]}}}, "fastest_reaction_by_r²SCAN+rVV10_at_250_C": {"equation": "O–H* + HfCl₄ → O–HfCl₃* + HCl", "sort": "exchange of its Cl with the face's O–H", "lengths_at_its_top_Å": {"O–H, parting": 1.39, "H–Cl, forming": 1.43, "Hf–O, forming": 2.1}, "reaction_energy_with_the_by_product_in_the_gas_eV": {"r²SCAN+rVV10": -0.56, "rev-vdW-DF2": -0.43, "optB88-vdW": -0.59, "HSE06-D3(BJ)": -0.66, "ωB97M-V": -0.67, "spread": "0.24 eV (43%)"}, "desorption_barrier_of_the_by_product_eV": {"r²SCAN+rVV10": 0.5, "rev-vdW-DF2": 0.4, "optB88-vdW": 0.49, "HSE06-D3(BJ)": 0.43, "ωB97M-V": 0.49, "spread": "0.10 eV (20%)"}, "vibrations": "calculated", "log10_prefactor_per_second_at_250_C": 12.5}}}, "inhibitor_on_the_clean_surfaces": {"oxidised Co": {"cell": "1.40 nm², 120 atoms before the gas, 1×1 k-points and 540 eV", "doubts": ["Some of these results are doubtful; see the notes after them."], "whole_molecule": {"held_by": "1 bond between its O and the face's Co and 1 hydrogen bond between its H and the face's O", "shortest_distances_Å": {"its O to the face's Co": 1.99, "its H to the face's O": 1.47}, "its_most_stretched_bond": "O–H, by 8%", "bader_charge_of_the_bound_molecule_e": 0.01, "binding_energy_eV": {"r²SCAN+rVV10": -1.16, "rev-vdW-DF2": -1.08, "optB88-vdW": -1.18, "HSE06-D3(BJ)": -1.13, "spread": "0.10 eV (9%)"}, "vibrations": "calculated", "desorption": {"log10_prefactor_per_second_at_250_C": 16.7, "log10_rate_constant_per_second": {"r²SCAN+rVV10": [3.6, 6.1, 7.8], "rev-vdW-DF2": [4.5, 6.9, 8.4], "optB88-vdW": [3.4, 5.9, 7.7], "HSE06-D3(BJ)": [4.0, 6.4, 8.1], "spread": [1.1, 1.0, 0.7]}}}, "fastest_reaction_by_r²SCAN+rVV10_at_250_C": {"equation": "OH* + EtOH → OEt* + H₂O (one of its paths)", "doubts": ["Its rate, and any one energy for its whole equation, let the by-product leave as the product takes its settled form, which has more bonds to the face. No barrier to that was searched for, so the rate is an upper limit.", "Some of these results are doubtful; see the notes after them."], "sort": "condensation of its O–H with the face's O–H group", "vibrations": "calculated", "notes_on_the_results": {"doubts": ["No barrier was found on the path to its product, so its rate is an upper limit."]}}, "other_reactions": [{"equation": "EtOH → OEt* + H*, by O–H scission", "notes_on_the_results": {"doubts": ["No barrier was found.", "At 250 °C its product mostly falls back."]}}, {"equation": "OH* + EtOH → OEt* + H₂O (one of its paths)", "doubts": ["Some of these results are doubtful; see the notes after them."], "notes_on_the_results": {"doubts": ["It rises to its products, with no saddle.", "Another proposed path, which might be lower, came to nothing in DFT."]}}], "notes_on_the_results": {"doubts": ["The face has rearranged under the bound molecule, in that 1 of its Co–O bonds parted. The binding includes that, and no barrier to it was searched for."]}}, "SiO₂": {"whole_molecule": {"held_by": "1 hydrogen bond between its O and the face's H and 1 hydrogen bond between its H and the face's O", "shortest_distances_Å": {"its O to the face's H": 1.59, "its H to the face's O": 1.91}, "bader_charge_of_the_bound_molecule_e": 0.04, "binding_energy_eV": {"r²SCAN+rVV10": -1.0, "rev-vdW-DF2": -0.98, "optB88-vdW": -1.11, "HSE06-D3(BJ)": -1.01, "ωB97M-V": -0.96, "spread": "0.15 eV (15%)"}, "vibrations": "calculated", "desorption": {"log10_prefactor_per_second_at_250_C": 17.0, "log10_rate_constant_per_second": {"r²SCAN+rVV10": [6.3, 8.3, 9.7], "rev-vdW-DF2": [6.5, 8.5, 9.9], "optB88-vdW": [5.0, 7.3, 8.8], "HSE06-D3(BJ)": [6.1, 8.2, 9.6], "ωB97M-V": [6.7, 8.7, 10.0], "spread": [1.7, 1.4, 1.2]}}}, "fastest_reaction_by_r²SCAN+rVV10_at_250_C": {"equation": "OH* + EtOH → OEt* + H₂O", "doubts": ["Some of these results are doubtful; see the notes after them."], "sort": "condensation of its O–H with the face's O–H group", "lengths_at_its_top_Å": {"O–H, parting": 1.16, "Si–O, forming": 1.79, "H–O, forming": 1.18}, "desorption_barrier_of_the_by_product_eV": "The products lie under 0.1 eV higher apart than where the path ended, which may be a strained state.", "vibrations": "calculated", "log10_prefactor_per_second_at_250_C": 11.5, "notes_on_the_results": {"doubts": ["A stretch of its way has no located saddle, and a higher one may lie there.", "One of its bonds parts where no saddle was located, so its saddle is that of another stage."]}}, "other_reactions": [{"equation": "EtOH → OEt* + H*, by O–H scission, opening one of the face's Si–O bonds", "notes_on_the_results": {"doubts": ["At 250 °C its product mostly falls back.", "A path with a saddle 0.37 eV lower was passed over, for its poorer product or its other stages."]}}]}}, "inhibitor_layers": {"oxidised Co": {"form": "a layer of C₂H₅O from EtOH, held by O–Co bonds, in place of some of the face's OH (EtOH + OH* → C₂H₅O* + H₂O)", "molecules_in_the_cell": 8, "molecules_per_nm2": 5.7, "height_Å": 2.9, "bonds_to_the_face": {"O–Co": {"for_each_molecule": 2.2, "mean_Å": 2.09}}, "share_of_the_face_hidden_from_above": 0.92, "widest_opening_from_above_Å": 1.2, "widest_opening_with_one_missing_Å": 1.7, "energy_of_adding_the_first_eV": {"r²SCAN+rVV10": -0.13, "rev-vdW-DF2": -0.11, "optB88-vdW": -0.17, "HSE06-D3(BJ)": -0.12, "spread": "0.06 eV (46%)"}, "loss_by_heat": {"equation": "C₂H₅O* → C₂H₄O + H*", "doubts": ["Some of these results are doubtful; see the notes after them."], "reaction_energy_with_the_by_product_in_the_gas_eV": {"r²SCAN+rVV10": 2.26, "rev-vdW-DF2": 1.78, "optB88-vdW": 1.92, "HSE06-D3(BJ)": 2.3, "spread": "0.52 eV (23%)"}, "vibrations": "calculated and estimated", "log10_rate_per_molecule_per_second": {"r²SCAN+rVV10": [-5.4, -0.9, 1.8], "rev-vdW-DF2": [-3.1, -0.1, 2.0], "optB88-vdW": [-2.3, 0.6, 2.6], "HSE06-D3(BJ)": [-5.9, -1.3, 1.6], "spread": [3.6, 1.9, 1.0]}, "notes_on_the_results": {"doubts": ["Its top has no imaginary vibration among the atoms that were moved, so it's very flat, or needs more of the face to move.", "The layer is crowded, in that its weakest molecule gains up to 0.3 eV less than a lone one in r²SCAN+rVV10. Any one molecule's loss can relieve that, so a fast loss may only thin the layer."]}}, "loss_by_H₂O": {"equation": "C₂H₅O* + H₂O → EtOH + OH*", "doubts": ["Some of these results are doubtful; see the notes after them."], "reaction_energy_with_the_by_product_in_the_gas_eV": {"rev-vdW-DF2": 0.22, "optB88-vdW": 0.31}, "vibrations": "calculated", "log10_rate_per_molecule_per_second": {"rev-vdW-DF2": [2.7, 2.4, 2.3], "optB88-vdW": [2.7, 2.9, 2.7], "HSE06-D3(BJ)": [2.9, 2.6, 2.5]}, "notes_on_the_results": {"doubts": ["This is of H₂O's binding. The face has rearranged under the bound molecule, in that 3 of its Co–O bonds parted. The binding includes that, and no barrier to it was searched for.", "The layer is crowded, in that its weakest molecule gains up to 0.3 eV less than a lone one in r²SCAN+rVV10. Any one molecule's loss can relieve that, so a fast loss may only thin the layer."]}}}, "SiO₂": {"form": "a layer of C₂H₅O from EtOH, held by O–Si bonds, in place of some of the face's OH (EtOH + OH* → C₂H₅O* + H₂O)", "molecules_in_the_cell": 5, "molecules_per_nm2": 3.4, "height_Å": 2.1, "bonds_to_the_face": {"O–Si": {"for_each_molecule": 1.0, "mean_Å": 1.61}}, "hydrogen_bonds": {"the face's O–H to its O": {"for_each_molecule": 0.2, "mean_Å": 2.04}}, "share_of_the_face_hidden_from_above": 0.62, "widest_opening_with_one_missing_Å": 4.8, "face's_protons_left_in_the_cell": {"O–H": 1}, "energy_of_adding_the_first_eV": {"r²SCAN+rVV10": -0.2, "rev-vdW-DF2": -0.21, "optB88-vdW": -0.29, "HSE06-D3(BJ)": -0.23, "ωB97M-V": -0.24, "spread": "0.09 eV (45%)"}, "loss_by_heat": {"equation": "C₂H₅O* + H* → EtOH", "doubts": ["Some of these results are doubtful; see the notes after them."], "reaction_energy_with_the_by_product_in_the_gas_eV": {"r²SCAN+rVV10": 2.22, "rev-vdW-DF2": 2.04, "optB88-vdW": 2.22, "HSE06-D3(BJ)": 2.13, "ωB97M-V": 2.23, "spread": "0.19 eV (9%)"}, "vibrations": "calculated", "log10_rate_per_molecule_per_second": {"r²SCAN+rVV10": [-8.2, -3.4, -0.4], "rev-vdW-DF2": [-6.0, -1.8, 0.8], "optB88-vdW": [-8.2, -3.4, -0.2], "HSE06-D3(BJ)": [-7.1, -2.7, 0.0], "ωB97M-V": [-8.3, -3.6, -0.7], "spread": [2.3, 1.8, 1.5]}, "notes_on_the_results": {"doubts": ["Another proposed path, which might be lower, came to nothing in DFT.", "The step C₂H₅O* + H* → EtOH uses up a cell's 1 remaining acidic H, so by itself it can take at most 1 of its 5 molecules, and only thins the layer."]}}, "loss_by_H₂O": {"equation": "C₂H₅O* + H₂O → EtOH + OH*", "doubts": ["Some of these results are doubtful; see the notes after them."], "reaction_energy_with_the_by_product_in_the_gas_eV": {"r²SCAN+rVV10": 0.12, "rev-vdW-DF2": 0.15, "optB88-vdW": 0.23, "HSE06-D3(BJ)": 0.16, "ωB97M-V": 0.18, "spread": "0.11 eV (92%)"}, "vibrations": "calculated", "log10_rate_per_molecule_per_second": {"r²SCAN+rVV10": [-9.5, -7.3, -5.9], "rev-vdW-DF2": [-9.6, -7.4, -5.9], "optB88-vdW": [-9.4, -7.3, -5.8], "HSE06-D3(BJ)": [-11.0, -8.6, -6.9], "ωB97M-V": [-10.9, -8.4, -6.8], "spread": [1.6, 1.3, 1.1]}, "notes_on_the_results": {"doubts": ["Another proposed path, which might be lower, came to nothing in DFT."]}}, "notes_on_the_results": {"doubts": ["By r²SCAN+rVV10 this form wouldn't be taken up in 100 s at 100 Pa and then stay for a second, between 100 and 300 °C, so the layer may not form."]}}}, "precursor_on_a_full_layer": {"oxidised Co": {"note": "These take the layer as given, though r²SCAN+rVV10 doesn't show it to stay at 350 °C.", "cell": "1.40 nm², with 168 atoms in the slab and its layer, 1×1 k-points and a cutoff of 540 eV", "not_searched": ["The layer leaves no site for exchange of its Cl with the face's O–H."], "whole_molecule": {"held_by": "bonding of its Hf to an inhibitor's O and bonding of its Cl to the face's Co", "shortest_distances_Å": {"its Cl to the face's Co": 2.52, "its Hf to an inhibitor's O": 2.07}, "height_of_its_Hf_above_the_undisturbed_layer's_highest_heavy_atom_Å": 0.2, "bader_charge_of_the_bound_molecule_e": -0.12, "binding_energy_eV": {"r²SCAN+rVV10": -0.62, "rev-vdW-DF2": -0.29, "optB88-vdW": -0.53, "HSE06-D3(BJ)": -0.7, "spread": "0.41 eV (66%)"}, "vibrations": "estimated", "desorption": {"log10_prefactor_per_second_at_250_C": 17.9, "log10_rate_constant_per_second": {"r²SCAN+rVV10": [11.1, 12.4, "at once"], "rev-vdW-DF2": ["at once", "at once", "at once"], "optB88-vdW": [12.2, "at once", "at once"], "HSE06-D3(BJ)": [10.1, 11.6, 12.6]}}}}, "SiO₂": "It wasn't calculated, since this layer isn't shown to stay at any of these temperatures, by any of the methods."}, "precursor_on_a_layer_with_one_molecule_missing": {"oxidised Co": {"note": "These take the layer as given, though r²SCAN+rVV10 doesn't show it to stay at 350 °C.", "cell": "1.40 nm², with 162 atoms in the slab and its layer, 1×1 k-points and a cutoff of 540 eV", "doubts": ["Some of these results are doubtful; see the notes after them."], "whole_molecule": {"held_by": "bonding of its Hf to the face's O", "shortest_distances_Å": {"its Hf to the face's O": 2.08}, "height_of_its_Hf_above_the_undisturbed_layer's_highest_heavy_atom_Å": 0.3, "bader_charge_of_the_bound_molecule_e": -0.13, "binding_energy_eV": {"r²SCAN+rVV10": -1.35, "rev-vdW-DF2": -0.86, "optB88-vdW": -1.09, "HSE06-D3(BJ)": -1.46, "spread": "0.60 eV (44%)"}, "vibrations": "estimated", "desorption": {"log10_prefactor_per_second_at_250_C": 17.9, "log10_rate_constant_per_second": {"r²SCAN+rVV10": [2.5, 5.4, 7.4], "rev-vdW-DF2": [8.3, 10.1, 11.4], "optB88-vdW": [5.5, 7.9, 9.5], "HSE06-D3(BJ)": [1.1, 4.4, 6.5], "spread": [7.2, 5.7, 4.9]}}}, "notes_on_the_results": {"doubts": ["The whole precursor also has a lower state between the inhibitors. In r²SCAN+rVV10 it lies at -1.60 eV from the gas, and a held structure on that way in at -0.15. The rates don't wait in it, and so may be too high where it's cool.", "Other bonds changed too, or an inhibitor was pushed up, and the energies include that."]}}, "SiO₂": "It wasn't calculated, since this layer isn't shown to stay at any of these temperatures, by any of the methods."}, "comparison": {"about": "These are calculated steps on ideal slabs, and no forecast of whether or where a film grows, even where the methods agree. A rule that we built on such steps called 22 of 50 published cases of selective deposition rightly (44%), where always saying “no selectivity” gets 25. What follows comes from the same states as the rates above. The precursor's uptake is how often an empty site gains it for at least a second. Where the bound molecule stays that long, every collision is assumed to count, less any that a calculated saddle before that state turns back. Otherwise it's the collisions times the chance of its likeliest reaction that leaves its central atom there. It has a range where a product can fall back or carry that atom off, or where the whole molecule, if it ignored its neighbours, would fill most sites but leaves within a second, as the further step that uses that state up takes a second or no time. Where r²SCAN+rVV10 has a by-product leave within that second, its calculated exit is the further step, and gives no range. By our own criterion the inhibitor stays where a lone molecule takes the layer's form within 100 s at 100 Pa, and then can't return to the gas within a second. A form that loses an H to a metal, or an acidic one to a bare metallic nitride's N or a metal's adsorbed O (whose hop to the metal is assumed), stays instead unless it's over 0.2 eV uphill in free energy, with that H adsorbed or gone as H₂ at 0.1 Pa, and always where we lack the H's energy. The layer is then taken to be complete, unless heat removes one of its molecules, or takes one over the top of a scission on a metal (other than a β hydrogen's), within a second, which may only thin it, and the precursor then has no rate. Nor has it where a form that wouldn't last crosses such a top, or loses one of two fragments other than H, sooner than it returns to the gas. Otherwise, where no form stays the surface is taken to be clean, though a few molecules may still break there, and where only another form does, whose layer wasn't calculated, the precursor has no rate. A layer is full by our own cut-off on what a further molecule gains, and a missing molecule's site is as it was before the inhibitor came. Further bonds, cross-links and reactions of a molecule's leftover ligands are left out, and only a few sorts of loss were searched. A form that has given off a by-product is assumed not to return, though on a hydroxylated oxide it might, by taking a neighbouring OH's proton.", "the_inhibitor's_fate": {"oxidised Co": {"r²SCAN+rVV10": ["stays", "stays", "thins or decomposes"], "rev-vdW-DF2": ["stays", "stays", "thins or decomposes"], "optB88-vdW": ["stays", "thins or decomposes", "thins or decomposes"], "HSE06-D3(BJ)": ["stays but may not fill its layer", "stays but may not fill its layer", "thins or decomposes"]}, "SiO₂": {"r²SCAN+rVV10": ["reacts too slowly to stay", "reacts too slowly to stay", "reacts too slowly to stay"], "rev-vdW-DF2": ["reacts too slowly to stay", "reacts too slowly to stay", "reacts too slowly to stay"], "optB88-vdW": ["reacts too slowly to stay", "reacts too slowly to stay", "reacts too slowly to stay"], "HSE06-D3(BJ)": ["reacts too slowly to stay", "reacts too slowly to stay", "reacts too slowly to stay"], "ωB97M-V": ["reacts too slowly to stay", "reacts too slowly to stay", "reacts too slowly to stay"]}}, "log10_of_the_precursor's_uptake_on_oxidised Co_over_that_on_SiO₂": {"without the inhibitor": {"r²SCAN+rVV10": [0.0, 0.0, 0.0], "rev-vdW-DF2": [1.0], "optB88-vdW": [0.0, 0.0], "HSE06-D3(BJ)": [0.0, 0.0, 0.0]}}, "at_250_C": {"without the inhibitor": "By r²SCAN+rVV10, on oxidised Co the precursor binds by 3.0 eV and stays, and is assumed to be taken up at every collision, which is an upper limit, as any barrier on its way in is left out. On oxidised Co the face has to rearrange to reach its bound state. On SiO₂ the precursor is taken up by reacting (O–H* + HfCl₄ → O–HfCl₃* + HCl), at about 10^4 s⁻¹. Its calculated uptake is within tenfold on the two by all 4 methods. It's over 1 s⁻¹ on both by all 4 methods."}}, "run_times": {"about": "Measured hours of all the calculations that this pair draws on, most of which other records share. A card is a GPU.", "programs": ["dft", "dft", "PET-MAD-S 1.6.0", "PET-OMat-S 1.0.0", "simple-dftd3 1.7"], "r²SCAN+rVV10": {"core_hours": 2194.82, "card_hours": 3.82}, "rev-vdW-DF2": {"core_hours": 145.71}, "optB88-vdW": {"core_hours": 119.96}, "HSE06-D3(BJ)": {"core_hours": 763.42, "card_hours": 0.38}, "ωB97M-V": {"core_hours": 1.17, "card_hours": 0.24}, "searches, and other runs": {"core_hours": 583.31, "card_hours": 0.37}}}